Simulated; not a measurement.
{"formula": "Ca8PtIn2", "space_group": "C2/m", "property": "orbital make-up of the electronic states", "method": {"name": "r²SCAN, with Löwdin's projections of the states", "program": "our DFT code", "known_error": "In our tests on 61 crystals, our DFT code and VASP agreed within 0.05 eV on a centre and 1 point on a share nine times in ten, but another choice of orbitals often changes a share by 10 to 60% of itself, and typically moves a centre by 0.1 eV, or by 0.3 for an early metal's d and 0.7 for a metal's p."}, "notes": ["Our DFT code projects the states on free atoms' orbitals, made orthogonal by Löwdin's method, and our own script averages over energy, so counts and shares are approximate.", "A shell's centre is the mean energy of the middle 80% of its filled states, over all its element's atoms, and its marks are the means around their 10% and 90% points. Its count includes its share of the bonds, so a formally empty shell has one too.", "Energies are from the Fermi level, and states are counted down to −12 eV, or −17 for In 5s and In 5p. A shell may have gaps between its marks, so its centre is a mean and needn't be a level. Weight in a distant band can pull a mark far out, and the centre too.", "Densities of states are of both spins, and are converged to about 5%, except beside narrow peaks and in dips. Those at the Fermi level are averaged over about 0.1 eV, so beside a steep edge they take in its tail.", "The rest of the states lies in shells that aren't named, such as most elements' outer s, or in no orbital, as between the atoms. Most metals' empty p shells aren't projected on, so their neighbours' counts and shares take in part of that weight.", "The empty d shell of Ca is projected on for the shares, and not for the counts.", "The d shell of Ca is wide enough to take in part of the neighbours' states, so its weight at the Fermi level can be too high.", "These states are calculated without spin–orbit coupling, which would split In 5p and Pt 5d."], "values": {"filled_shells": {"Pt 5d": {"electrons_per_atom": 9.5, "centre_eV": -2.93, "lower_mark_eV": -3.0, "upper_mark_eV": -2.7}, "In 5s": {"electrons_per_atom": 1.7, "centre_eV": -5.17, "lower_mark_eV": -5.8, "upper_mark_eV": -2.5}, "In 5p": {"electrons_per_atom": 3.9, "centre_eV": -1.1, "lower_mark_eV": -2.2, "upper_mark_eV": -0.2}}, "states_at_the_fermi_level_per_eV_per_atom": 0.77, "mean_states_per_eV_per_atom_in_ranges_from_the_fermi_level": {"−1.5 to 0 eV": 0.63, "−0.3 to 0 eV": 0.91, "0 to 0.3 eV": 0.58, "0 to 1.5 eV": 0.71}, "shares_at_the_fermi_level_percent": {"Ca 3d": 55, "In 5p": 20, "Pt 5d": 1, "In 5s": 1, "the rest": 23}, "states_at_the_fermi_level_per_eV_per_atom_of_its_element": {"Ca 3d": 0.59, "Pt 5d": 0.066, "In 5s": 0.022, "In 5p": 0.85}}, "structure": {"cell": {"a": 18.707, "b": 5.42, "c": 7.22, "beta": 108.54}, "sites": [["Ca", "4i", 0.0948, 0, 0.4201], ["Ca", "4i", 0.1496, 0, 0.9506], ["Ca", "4i", 0.2915, 0, 0.7104], ["Ca", "4i", 0.4787, 0, 0.2076], ["Pt", "2a", 0, 0, 0], ["In", "4i", 0.3195, 0, 0.2927]], "relaxed_in": "r²SCAN", "starting_structure": "a calculated one from the Alexandria database"}, "ground_state": {"method": "r²SCAN", "program": "our DFT code", "energy_above_hull_meV_per_atom": 47, "magnetic_order": "none"}, "notes_on_the_results": {"notes": ["Within 1.5 eV of the Fermi level the density of states, per eV and atom and averaged over about 0.1 eV, is highest (1.20) at +1.35 eV. Within 1.5 eV of the Fermi level it is lowest (0.32) at the lower end of that range."]}, "run_times": {"this_property": ["Our DFT code, r²SCAN single point with density of states, 2 runs (11 atoms, 245 k-points, 1,690-point k-mesh for the density of states): 67 to 77 s each on 16 vCPUs (AMD EPYC).", "Of these, the runs added for the analysis of the shells (methods run: r²SCAN) used 18 vCPU-minutes.", "Of these, the runs added for the analysis of the Fermi level (methods run: r²SCAN) used 21 vCPU-minutes.", "A calculation may also rest on runs that weren't added for it."]}}